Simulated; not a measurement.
{"formula": "Al2Sn(BO3)2F2", "space_group": "I4_1/amd", "property": "Bader charges", "method": {"name": "r²SCAN, with Bader's analysis of the density", "program": "our DFT code", "known_error": "In our tests on over 100 crystals, our DFT code's and VASP's mean charges of an element differed by 0.01 e in the median, and by about 0.3 e at most, in perchlorates, where our DFT code's match a calculation with all the electrons."}, "notes": ["Sites are numbered by element in the order of the structure's list, and are given only where an element's atoms differ by 0.05 e or more.", "A Bader charge is not an oxidation state: in a salt it's usually smaller, and in an alloy it also counts how the atoms share the space.", "Our own script averages the atoms' charges, and gives any maximum of the density on a bond between two like atoms of a non-metal or metalloid to those atoms.", "The values leave out spin–orbit coupling.", "The remaining notes are on the crystal's structure and ground state.", "The gap in r²SCAN is typically 20 to 30% too narrow, by our tests."], "values": {"mean_charges_e": {"Al": 2.62, "Sn": 1.44, "B": 2.42, "O": -1.62, "F": -0.9}, "charges_of_unlike_sites_e": {"O1": -1.68, "O2": -1.59}, "mean_basin_volumes_Å3": {"Al": 3.1, "Sn": 29.6, "B": 1.6, "O": 14.5, "F": 14.4}}, "structure": {"origin_choice": 2, "cell": {"a": 11.868, "c": 10.301}, "sites": [["Al", "16f", 0.1229, 0, 0], ["Sn", "8e", 0, 0.25, 0.1565], ["B", "16h", 0, 0.0851, 0.7761], ["O", "16h", 0, 0.0138, 0.8801], ["O", "32i", 0.0957, 0.1276, 0.72], ["F", "16g", 0.2294, 0.4794, 0.875]], "relaxed_in": "r²SCAN", "starting_structure": "a measured one from the Crystallography Open Database"}, "ground_state": {"method": "r²SCAN", "program": "our DFT code", "energy_above_hull_meV_per_atom": 0, "magnetic_order": "none"}, "notes_on_the_results": {"notes": ["The basins leave out 14% of the cell, where the density is under 0.001 electrons per bohr³."]}, "run_times": {"this_property": ["Our DFT code, r²SCAN single point with Bader charges (52 atoms, 4×4×4 k-mesh): 25 s on 16 vCPUs (AMD EPYC)."]}}